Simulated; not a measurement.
{"formula": "Y5Al2As", "space_group": "I4/mcm", "property": "electric field gradients and quadrupole couplings", "method": {"name": "r²SCAN", "program": "dft", "known_error": "In our tests on 74 crystals, 83 quadrupole couplings of various elements lay typically 10% from the measured ones, and within 25% four times in five, though small ones can be far off."}, "notes": ["The gradients are for atoms at rest. Vzz is the tensor's principal value of largest size. A coupling is the size of eQVzz/h, for the isotope's tabulated quadrupole moment Q (Stone, IAEA, INDC(NDS)-0833, 2021). A site's number counts its element's sites in the structure's order."], "caution": "Some of these results are doubtful; see the notes after them.", "structure": {"cell": {"a": 8.092, "c": 12.505}, "sites": [["Y", "4c", 0, 0, 0], ["Y", "16l", 0.1621, 0.6621, 0.149], ["Al", "8h", 0.3678, 0.8678, 0], ["As", "4a", 0, 0, 0.25]], "relaxed_in": "r²SCAN", "starting_structure": "a guess, made by putting other elements into a known structure and scaling its cell"}, "values": {"sites": {"Y1": {"Vzz_1e21_V_per_m2": 11.4, "asymmetry": 0.0}, "Y2": {"Vzz_1e21_V_per_m2": -6.19, "asymmetry": 0.2}, "Al": {"Vzz_1e21_V_per_m2": -1.72, "asymmetry": 0.17, "isotope": "27Al", "quadrupole_coupling_size_MHz": 6.1, "highest_NQR_line_MHz": 1.82}, "As": {"Vzz_1e21_V_per_m2": -5.93, "asymmetry": 0.0, "Vzz_axis": "along c (towards a neighbouring Y)", "isotope": "75As", "quadrupole_coupling_size_MHz": 44.6, "highest_NQR_line_MHz": 22.3}}}, "ground_state": {"method": "r²SCAN", "program": "dft", "energy_above_hull_meV_per_atom": 90, "magnetic_order": "none"}, "notes_on_the_results": {"notes": ["By Löwdin's projections, As's p orbital along the axis of Vzz holds 1.37 electrons, and the two across it 1.31 each on average. These counts move charge from anions to cations, so they compare only between sites with like neighbours, and to about 0.03 electron. In our tests an imbalance of under 0.2 electron followed the gradient poorly.", "At Y1, Y2 and Al, a coarser mesh of k-points may change the gradient by up to a quarter, or by 0.04 × 10²¹ V/m² where it is small."]}, "run_times": {"this_property": ["r²SCAN single point with electric field gradients (16 atoms, 8×8×8 k-mesh): 16 s on 16 vCPUs (AMD EPYC).", "r²SCAN single point with electric field gradients (16 atoms, 6×6×6 k-mesh): 20 s on 4 vCPUs (AMD EPYC).", "r²SCAN single point (16 atoms, 6×6×6 k-mesh, spin-polarised): 61 s on 16 vCPUs (AMD EPYC).", "Together these used 22 vCPU-minutes."]}}